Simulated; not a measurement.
{"formula": "VIr5Al4", "space_group": "P4/mmm", "property": "Bader charges", "method": {"name": "r²SCAN, with Bader's analysis of the density", "program": "our DFT code", "known_error": "In our tests on over 100 crystals, our DFT code's and VASP's mean charges of an element differed by 0.01 e in the median, and by about 0.3 e at most, in perchlorates, where our DFT code's match a calculation with all the electrons."}, "notes": ["Sites are numbered by element in the order of the structure's list, and are given only where an element's atoms differ by 0.05 e or more.", "A Bader charge is not an oxidation state: in a salt it's usually smaller, and in an alloy it also counts how the atoms share the space.", "Our own script averages the atoms' charges, and gives any maximum of the density on a bond between two like atoms of a non-metal or metalloid to those atoms.", "Electrons between the atoms, as in an electride, count as an atom's unless the density has a maximum there.", "The values leave out spin–orbit coupling.", "The remaining notes are on the crystal's structure and ground state.", "r²SCAN can give a metal moments that are too large, or that the real one lacks, and can choose the wrong order."], "caution": "The crystal's structure or ground state is in some doubt; see the notes after the results.", "values": {"mean_charges_e": {"V": 1.29, "Ir": -2.09, "Al": 2.29}, "charges_of_unlike_sites_e": {"Ir1": -2.26, "Ir2": -1.81, "Ir3": -2.28}, "mean_basin_volumes_Å3": {"V": 9.5, "Ir": 21.9, "Al": 4.0}}, "structure": {"cell": {"a": 2.924, "c": 15.806}, "sites": [["V", "1a", 0, 0, 0], ["Ir", "1d", 0.5, 0.5, 0.5], ["Ir", "2h", 0.5, 0.5, 0.1105], ["Ir", "2h", 0.5, 0.5, 0.3073], ["Al", "2g", 0, 0, 0.207], ["Al", "2g", 0, 0, 0.4026]], "relaxed_in": "r²SCAN", "starting_structure": "a calculated one from the Alexandria database"}, "ground_state": {"method": "r²SCAN", "program": "our DFT code", "energy_above_hull_meV_per_atom": 15, "magnetic_order": "antiferromagnetic"}, "notes_on_the_results": {"notes": ["The remaining notes are on the crystal's structure and ground state.", "In its magnetic order, a distortion shifts atoms by up to 0.04 Å, which is averaged out in the structure that is given."]}, "run_times": {"this_property": ["Our DFT code, r²SCAN single point with Bader charges (40 atoms, 200 k-points, spin-polarised): 3.7 min on 16 vCPUs (AMD EPYC)."]}}